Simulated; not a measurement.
{"formula": "As2TeSe2", "space_group": "C2/m", "property": "point defect", "of": {"defect": "F on Se's site", "site": ["Se", "4i", 0.1373, 0, 0.9653]}, "method": {"name": "HSE06 supercell at one k-point, with the atoms held where r²SCAN+rVV10 left them after a search in PBEsol, and corrected for its size, with r²SCAN+rVV10's changes of energy in a larger supercell of 100 atoms at four k-points", "program": "VASP 6.6.1, with our DFT code for the band gap and the permittivities, our DFT code for the step to the valence-band top, and pydefect 0.10.1 for the correction", "known_error": "Twenty donors' levels were 0.13 eV from measured ones on average, but the eight deeper than 0.1 eV were 0.3 off and the worst 1.2; those tests had no larger supercell. Any check of this hybrid's levels against measurement, here or in the notes, used r²SCAN's step from the supercell's highest filled level to the valence-band top. None was repeated with the hybrid's own step, which is used here. That step is calculated in our DFT code, and is taken to be the same in VASP. The hybrid's difference from r²SCAN was taken in the first supercell, in which the perfect crystal differs by 0.20 Å (root mean square) from the crystal's own cell. It is assumed to hold for the unmoved crystal too, which wasn't tested, so the levels' places in the gap are less sure."}, "notes": ["Charges from +1 to −1 were calculated, in a supercell of 50 atoms whose images lie 9.5 Å apart. There, at one mean-value k-point, away from Γ, VASP relaxed twelve defect structures with PBEsol, and then, with r²SCAN+rVV10, the best at each charge that the defect held. A relaxation stops, often at its first step in the second functional, once it is predicted to gain under 4 meV more in the first or 8 meV in the second, and that gain is counted. One that runs out of steps may have up to 50 meV left. The size correction (after Kumagai and Oba) uses a static permittivity of 16 to 173 by axis. Of two sites it is on the one that is lowest at a charge of +1, by 0.09 eV in PBEsol. Its other charges were started only there, and on another site its levels may differ.", "Only the nearest neighbours are listed, so longer bonds may be left out.", "The remaining notes are on the crystal's structure and ground state.", "Without spin–orbit coupling, a narrow gap in r²SCAN+rVV10 of a compound of Sb, Te, Hg or Tl can be too wide as well as too narrow."], "caution": "Some of these results are doubtful; see the notes after them.", "values": {"host_band_gap_eV": 1.0, "stable_charges": [1, -1], "further_charges_may_be_stable": true, "transition_levels": [{"charges": "+1/-1", "above_valence_band_eV": 0.91, "below_conduction_band_eV": 0.08}]}, "structure": {"cell": {"a": 14.327, "b": 3.842, "c": 9.507, "beta": 94.86}, "sites": [["As", "4i", 0.1178, 0, 0.4333], ["As", "4i", 0.2952, 0, 0.8632], ["Te", "4i", 0.4738, 0, 0.7213], ["Se", "4i", 0.1373, 0, 0.9653], ["Se", "4i", 0.2662, 0, 0.3298]], "relaxed_in": "r²SCAN+rVV10", "starting_structure": "a calculated one, made by putting other elements into a structure from the Materials Project or the Crystallography Open Database and relaxing it with the learned potential PET-OMat"}, "ground_state": {"method": "r²SCAN+rVV10", "program": "our DFT code", "energy_above_hull_meV_per_atom": 2, "magnetic_order": "none"}, "notes_on_the_results": {"notes": ["VASP then ran HSE06 on two of the defect's structures and on the perfect cell, with the atoms held. Those are the states that were stable in r²SCAN or might become so, and the hybrid hasn't tested any other charge. The valence-band top is the perfect cell's highest level, moved by HSE06's own step from its k-point to the true top, and the gap of 1.0 eV is HSE06's by our DFT code. These values leave out spin–orbit coupling, which narrows the ground state's gap by 0.06 eV. The step from the perfect cell's highest filled level to the valence-band top is 0.20 eV, by two HSE06 runs in our DFT code on r²SCAN+rVV10's structures: the perfect supercell at its one k-point, and the crystal's own cell on a k-mesh. Having only one k-point shifts that level, usually downwards through the exact exchange, and counting the step from it cancels that error.", "With r²SCAN+rVV10, VASP also relaxed the states that the first supercell counted, and that come within 1 eV of being stable, in a larger supercell, of 100 atoms whose images lie 14.3 Å apart, and corrected them likewise. That changed their energies by +0.22 eV at +1 and +0.28 eV at −1. Those relaxations had one k-point, and the energies are from a last single point on a shifted 2×2×2 mesh, which is four k-points. In the first supercell the perfect crystal's atoms relaxed by 0.20 Å (root mean square) from the structure that gives its band edges, and in the larger by only 0.01 Å. So the first move is taken to be an artefact of that cell's one k-point, and those changes include undoing it. The search for the defect's site and structures, and for the charges that it holds, was made in the first cell, so a lower site or state may have been missed, and the bond lengths that are given here are rough. HSE06 wasn't run in that cell, and its energies at those charges are given the same changes.", "The structure changes from the first supercell to the larger, by about 0.3 Å at a charge of −1. That is partly because the crystal's own move is undone, but the change of energy may include a change of form, which the hybrid may not share, and the levels beside such a charge are less sure.", "As the Fermi level rises through the gap, the defect's charge goes from +1 to −1. (+1/−1) lies 0.91 eV above the valence-band top and 0.08 eV below the conduction-band bottom. It takes more than one electron at once, but there the charge 0 lies 0.08 eV higher by a hydrogen-like estimate, so near that a negative U isn't shown.", "At a charge of +1, it has 3 As at 1.88 to 2.81 Å, where Se had 3 As at 2.54 to 2.65 Å, and lies 0.6 Å off the site. At a charge of −1, it has 1 As at 1.87 Å, where Se had 3 As at 2.54 to 2.65 Å (of which 2 As are now 3.35 to 3.63 Å away), and lies 1.0 Å off the site, and one As atom has moved 0.9 Å towards the defect's site.", "At a charge of −1 at least one starting structure didn't settle, or rearranged the whole cell, and is left out.", "The level (+1/−1) lies so near the conduction-band bottom that the charge −1 may not be stable."]}, "run_times": {"this_property": ["Our DFT code, r²SCAN single point, 2 runs (10 atoms): 8 s (40 k-points) and 13 s (144 k-points) on 4 vCPUs (AMD EPYC).", "Our DFT code, r²SCAN single point with band energies (10 atoms, 108 k-points, bands at 158 k-points): 12 s on 16 vCPUs (AMD EPYC).", "Our DFT code, r²SCAN single point with band energies, 4 runs (10 atoms): from 11 s (108 k-points, bands at 11 k-points) to 17 s (80 k-points, bands at 4 k-points) on 4 vCPUs (AMD EPYC), summing to 56 s.", "Our DFT code, HSE06 single point with band energies (10 atoms, 60 k-points, bands at 8 k-points): 3.5 min on 16 vCPUs (AMD EPYC).", "Our DFT code, r²SCAN DFPT Γ-point phonons, permittivity and Born charges with their ground state (10 atoms, 108 k-points, further k-points of its own for the field's response): 2.0 min on 16 vCPUs (AMD EPYC).", "Our DFT code, r²SCAN DFPT Γ-point phonons with their ground state (10 atoms, 432 k-points): 2.4 min on 16 vCPUs (AMD EPYC).", "pydefect, finite-size charge corrections, 15 runs: 2 to 4 s each on 4 vCPUs, summing to 42 s.", "Our DFT code, HSE06 single point of the perfect supercell for the step to the valence-band top (50 atoms, 1 k-point): 10 s on 16 vCPUs (Intel Xeon).", "Our DFT code, HSE06 single point with band edges for the step to the valence-band top (10 atoms, 84 k-points): 10 s on 16 vCPUs (Intel Xeon).", "Its runs, timed or not, include those on the perfect crystal, and the semilocal search for the defect's structures."]}}